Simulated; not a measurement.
{"formula": "Sr2AuSb2", "space_group": "C2/m", "property": "electric field gradients and quadrupole couplings", "method": {"name": "r²SCAN+rVV10", "program": "dft", "known_error": "These runs use's own PAW data, which differ from the ground state's."}, "notes": ["The gradients are for atoms at rest. Vzz is the tensor's principal value of largest size. A coupling is the size of eQVzz/h, for the isotope's tabulated quadrupole moment Q (Stone, IAEA, INDC(NDS)-0833, 2021). A site's number counts its element's sites in the structure's order.", "Spin–orbit coupling is left out, which can move the gradients at and beside Au and Sb. In our tests it moved some heavy elements' by next to nothing, and Bi's in Bi₂Se₃ by over half."], "caution": "Some of these results are doubtful; see the notes after them.", "values": {"sites": {"Sr1": {"Vzz_1e21_V_per_m2": -2.78, "asymmetry": 0.38, "isotope": "87Sr", "quadrupole_coupling_size_MHz": 20.5, "highest_NQR_line_MHz": 3.38}, "Sr2": {"Vzz_1e21_V_per_m2": 2.11, "asymmetry": 0.51, "isotope": "87Sr", "quadrupole_coupling_size_MHz": 15.6, "highest_NQR_line_MHz": 2.54}, "Au": {"Vzz_1e21_V_per_m2": 39.1, "asymmetry": 0.19, "Vzz_axis": "at 83° to its shortest bond (to Sb)", "isotope": "197Au", "quadrupole_coupling_size_MHz": 517, "highest_NQR_line_MHz": 260}, "Sb1": {"Vzz_1e21_V_per_m2": 30.7, "asymmetry": 0.82, "isotope": "121Sb", "quadrupole_coupling_size_MHz": 403, "highest_NQR_line_MHz": 110}, "Sb2": {"Vzz_1e21_V_per_m2": 23.1, "asymmetry": 0.04, "isotope": "121Sb", "quadrupole_coupling_size_MHz": 303, "highest_NQR_line_MHz": 91.0}}}, "structure": {"cell": {"a": 12.096, "b": 4.643, "c": 11.86, "beta": 112.86}, "sites": [["Sr", "4i", 0.0754, 0, 0.3978], ["Sr", "4i", 0.3096, 0, 0.8471], ["Au", "4i", 0.4238, 0, 0.1874], ["Sb", "4i", 0.0651, 0, 0.9227], ["Sb", "4i", 0.3349, 0, 0.366]], "relaxed_in": "r²SCAN+rVV10", "starting_structure": "a calculated one from the Alexandria database"}, "ground_state": {"method": "r²SCAN+rVV10", "program": "dft", "energy_above_hull_meV_per_atom": 79, "magnetic_order": "none"}, "notes_on_the_results": {"notes": ["By Löwdin's projections in the DFT code, Au's d orbitals hold 9.68 electrons, and dxy + dx²−y² − (dxz + dyz)/2 − dz² is −0.04, with z along the axis of Vzz. These counts move charge from anions to cations, so they compare only between sites with like neighbours, and to about 0.03 electron. A positive imbalance makes Vzz more positive, but uneven p orbitals, which aren't counted, often outweigh it.", "The gradient at Au is less sure than the known error says. Those of linear gold(I) were 11 to 38% too small, and those of square-planar gold(III) up to 1.9 mm/s off, most of all where the measured one is near zero.", "At Sr1, Sr2, Sb1 and Sb2, a coarser mesh of k-points may change the gradient by up to a quarter, or by 0.04 × 10²¹ V/m² where it is small.", "Where the asymmetry is near 1, Vzz's sign and axis say little."]}, "run_times": {"this_property": ["r²SCAN+rVV10 single point with electric field gradients (10 atoms, 1,512 k-points): 1.8 min on 16 vCPUs (Intel Xeon).", "r²SCAN+rVV10 single point with electric field gradients on a coarser k-mesh as a check (10 atoms, 675 k-points): 4.1 min on 4 vCPUs (Intel Xeon).", "r²SCAN+rVV10 single point (10 atoms, 288 k-points): 21 s on 16 vCPUs (Intel Xeon).", "Together these used 50 vCPU-minutes."]}}